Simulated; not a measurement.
{"reaction": "As(OH)3 → As(OH)2 + OH", "what": "Loss of OH from trihydroxyarsine as a radical, in the gas", "ligands": {"OH": "hydroxo"}, "about": "Each species is calculated as one uncharged molecule in vacuum, in its lowest form found, whatever its form in a real solid, liquid or vapour. Molecules are chosen to fill series, and some have never been made.", "series": ["Loss of OH from M(OH)3 as a radical, in the gas", "Loss of X from AsX3 as a radical, in the gas", "Loss of OH from As(OH)Z2 as a radical, in the gas", "Loss of OH from As(OH)ₙ as a radical, in the gas"], "method": {"program": "The DFT code, in Gaussian basis sets, with all electrons and scalar relativity (X2C).", "structures": "Shapes, conformers and spins were searched with the learned potential OrbMol-v2. The lowest few of each spin were then relaxed in PBE0-D3(BJ), which also gave the harmonic vibrations. That used x2c-TZVPPall on C and H, and the energies' basis on other atoms.", "energies": "Single points on those structures, each with a search for lower electronic states, in x2c-TZVPPall (quadruple zeta from K on) with added diffuse functions, and with no counterpoise correction. Open shells are unrestricted, and so is a singlet where that lowers it. Each species has the spin that is lowest in ωB97M-V, which is the main method. ωB97M(2) is a double hybrid.", "CCSD(T)": "On restricted Hartree–Fock orbitals, in x2c-TZVPPall, plus MP2's change on going to x2c-QZVPPall with added diffuse functions. Hf to Hg instead have cc-pwCVTZ-PP and cc-pwCVQZ-PP, with core potentials. The valence is correlated, with any shells just under it, and the rest is frozen. It isn't extrapolated to a complete basis.", "thermal_terms": "An ideal gas at 1 bar, of rigid rotors with PBE0-D3(BJ)'s unscaled harmonic vibrations. The entropy of modes under about 100 cm⁻¹ is damped by Grimme's formula. Only one conformer counts, so entropies and free energies of floppy molecules are rough. All the methods share these terms, and the spin–orbit shift.", "charges_and_bond_orders": "Intrinsic charges and spin populations come from the DFT code's own form of intrinsic atomic orbitals, and bond orders are Wiberg–Mayer indices in similar orbitals.", "spin_orbit_coupling": "Only degenerate radicals' first-order lowering is counted, from their PBE0 orbitals, or for a free atom from the DFT code's built-in PBE atom."}, "check_against_measurements": "This reaction counts as unchecked, as the check had too few cases like it. On 36 measured main-group bond enthalpies (nearly all to H, halogens or alkyls, and none of them to Ga or In), ωB97M-V is off by a mean of 10 kJ/mol (3.1%), and passes the marks that were set beforehand.", "check_of_the_search": "Of 139 random reactions that were searched again, with 2.5 times the effort and other random starts, 0 of 263 species and 2 of 32 saddles came out over 4 kJ/mol lower. The largest fall in a barrier was 41 kJ/mol (13%). The reaction enthalpies moved by a mean of 0.1 kJ/mol (0.04%). That leaves out 1 whose repeat hadn't ended.", "products_less_reactants": {"enthalpy_at_298_K_kJ_per_mol": {"ωB97M-V": 381.3, "PBE0-D3(BJ)": 371.2, "r²SCAN-D4": 372.0, "ωB97M(2)": 388.8, "CCSD(T)": 381.2}, "agreement": "The 5 values agree on its sign. They span 18 kJ/mol, or 5% of ωB97M-V's.", "its_parts_kJ_per_mol": {"ωB97M-V electronic energy": 392.7, "spin–orbit shift": -0.8, "PBE0-D3(BJ) zero-point energy": -16.1, "heating to 298 K": 5.6}, "PBE0-D3(BJ)_entropy_at_298_K_J_per_mol_K": 162, "ωB97M-V_Gibbs_energy_at_1_bar_kJ_per_mol": {"298 K": 333, "500 K": 300, "700 K": 268}, "D3(BJ)_dispersion's_part_of_PBE0's_value_kJ_per_mol": 3.7}, "the_broken_bond_in_PBE0-D3(BJ)": {"ligand": "OH", "distances_Å": {"As–O": 1.794}, "bond_order": 0.8, "relaxed_force_constant_N_per_m": 340, "ligand's_intrinsic_charge_e": -0.43, "ligand's_Bader_charge_e": -0.62, "electronic_energy_to_part_the_unrelaxed_fragments_kJ_per_mol": 388, "their_relaxation_afterwards_kJ_per_mol": {"the rest": -6, "the ligand": 0}}, "ceilings_on_the_rate": {"method": "A rough ceiling, as no path was searched: the equilibrium constant, times the rate at which the two products would rejoin if every collision of hard spheres 5 Å across did so, and at most kT/h. A barrier to rejoining, a change of spin or the need to line up makes the real rate lower, perhaps by powers of ten. It's the forward rate alone, in the high-pressure limit, so a small molecule at a reactor's pressure can be far slower, and a surface far faster. The rates aren't checked against measurements, and an error of 10 kJ/mol changes one 8-fold at 300 °C. The methods share their entropies, whose error can be tenfold too, and isn't in the spread.", "200 °C": {"log10_of_the_rate_per_s": {"ωB97M-V": -23.6, "PBE0-D3(BJ)": -22.5, "r²SCAN-D4": -22.6, "ωB97M(2)": -24.5, "CCSD(T)": -23.6}, "spread_across_methods_in_powers_of_ten": 1.9, "in_ωB97M-V": {"set_by": "the products' parting", "ΔH_kJ_per_mol": 381, "log10_of_the_prefactor_of_exp(−ΔH/RT)_per_s": 18.5}}, "300 °C": {"log10_of_the_rate_per_s": {"ωB97M-V": -16.3, "PBE0-D3(BJ)": -15.4, "r²SCAN-D4": -15.5, "ωB97M(2)": -17.0, "CCSD(T)": -16.3}, "spread_across_methods_in_powers_of_ten": 1.6, "in_ωB97M-V": {"set_by": "the products' parting", "ΔH_kJ_per_mol": 381, "log10_of_the_prefactor_of_exp(−ΔH/RT)_per_s": 18.4}}, "400 °C": {"log10_of_the_rate_per_s": {"ωB97M-V": -11.2, "PBE0-D3(BJ)": -10.4, "r²SCAN-D4": -10.5, "ωB97M(2)": -11.8, "CCSD(T)": -11.2}, "spread_across_methods_in_powers_of_ten": 1.4, "in_ωB97M-V": {"set_by": "the products' parting", "ΔH_kJ_per_mol": 380, "log10_of_the_prefactor_of_exp(−ΔH/RT)_per_s": 18.3}}}, "species": [{"species": "As(OH)3", "name": "trihydroxyarsine", "formula": "H3AsO3", "spin": "singlet", "starts_relaxed": {"by the learned potential": 32, "by DFT, until clearly higher": 4}, "in_PBE0-D3(BJ)": {"bonds_to_the_centre": [{"ligand": "OH", "count": 2, "distances_Å": {"As–O": 1.769}, "bond_order": 0.85, "relaxed_force_constant_N_per_m": 329, "ligand's_intrinsic_charge_e": -0.42}, {"ligand": "OH", "count": 1, "distances_Å": {"As–O": 1.794}, "bond_order": 0.8, "relaxed_force_constant_N_per_m": 340, "ligand's_intrinsic_charge_e": -0.43}], "angles_degrees": {"O–As–O": [91, 100]}, "centre's_charge_e": {"intrinsic": 1.28, "Bader": 1.83}, "dipole_moment_D": 1.86, "highest_filled_level_eV": -8.21, "orbital_gap_eV": 7.66, "zero_point_energy_kJ_per_mol": 108.0, "entropy_at_298_K_J_per_mol_K": 331, "strongest_harmonic_infrared_bands_[cm⁻¹,km/mol]": [[358, 96], [650, 131], [679, 173], [950, 156], [3842, 132]], "atoms_Å": "As 0.000 0.000 0.000; O 0.398 -0.659 1.592; H 0.944 -0.052 2.102; O 1.645 0.398 -0.596; H 2.069 -0.356 -1.012; O -0.300 1.691 0.424; H 0.482 2.213 0.214"}}, {"species": "As(OH)2", "name": "dihydroxoarsenic", "formula": "H2AsO2", "spin": "doublet", "⟨S²⟩_in_ωB97M-V": 0.753, "starts_relaxed": {"by the learned potential": 32, "by DFT, until clearly higher": 4}, "in_PBE0-D3(BJ)": {"bonds_to_the_centre": [{"ligand": "OH", "count": 1, "distances_Å": {"As–O": 1.795}, "bond_order": 0.9, "relaxed_force_constant_N_per_m": 350, "ligand's_intrinsic_charge_e": -0.4}, {"ligand": "OH", "count": 1, "distances_Å": {"As–O": 1.772}, "bond_order": 0.95, "relaxed_force_constant_N_per_m": 359, "ligand's_intrinsic_charge_e": -0.39}], "angles_degrees": {"O–As–O": [95]}, "centre's_charge_e": {"intrinsic": 0.79, "Bader": 1.17}, "centre's_intrinsic_spin_population": 0.85, "dipole_moment_D": 1.95, "highest_filled_level_eV": -5.49, "orbital_gap_eV": 3.43, "zero_point_energy_kJ_per_mol": 69.4, "entropy_at_298_K_J_per_mol_K": 310, "strongest_harmonic_infrared_bands_[cm⁻¹,km/mol]": [[221, 104], [661, 123], [706, 91], [3843, 85], [3885, 99]], "atoms_Å": "As 0.000 0.000 0.000; O 0.165 1.272 1.255; H -0.630 1.342 1.789; O 1.662 -0.591 0.159; H 2.062 -0.205 0.945"}}, {"species": "OH", "name": "hydroxyl radical", "formula": "HO", "smiles": "[OH]", "spin": "doublet", "⟨S²⟩_in_ωB97M-V": 0.753}], "run_times": ["search over shapes, conformers and spins, with the learned potential OrbMol-v2, 3 runs (2 to 7 atoms): 14 to 40 s each on 4 vCPUs (AMD EPYC, Intel Xeon).", "PBE0-D3(BJ) relaxations and vibrations, in the DFT code, 3 runs (2 to 7 atoms): 5 to 247 s each on 4 vCPUs (AMD EPYC).", "single points in four functionals, with PBE0's charges and bond orders, in the DFT code, 3 runs (2 to 7 atoms): 8 to 59 s each on 4 vCPUs (AMD EPYC).", "CCSD(T) in a triple-zeta basis, and MP2 in a quadruple-zeta one, in the DFT code, 2 runs (5 to 7 atoms): 27 to 31 s each on 8 vCPUs (AMD EPYC).", "CCSD(T) in a triple-zeta basis, and MP2 in a quadruple-zeta one, in the DFT code (2 atoms): 3 s on 4 vCPUs (AMD EPYC).", "PBE0-D3(BJ) single points of the two unrelaxed fragments, in the DFT code (5 atoms): 5 s on 4 vCPUs (AMD EPYC)."]}